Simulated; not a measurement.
{"formula": "CePtH", "space_group": "Cmcm", "property": "orbital make-up of the electronic states", "method": {"name": "r²SCAN, with Löwdin's projections of the states", "program": "our DFT code", "known_error": "In our tests on 61 crystals, our DFT code and VASP agreed within 0.05 eV on a centre and 1 point on a share nine times in ten, but another choice of orbitals often changes a share by 10 to 60% of itself, and typically moves a centre by 0.1 eV, or by 0.3 for an early metal's d and 0.7 for a metal's p."}, "notes": ["Our DFT code projects the states on free atoms' orbitals, made orthogonal by Löwdin's method, and our own script averages over energy, so counts and shares are approximate.", "A shell's centre is the mean energy of the middle 80% of its filled states, over all its element's atoms, and its marks are the means around their 10% and 90% points. Its count includes its share of the bonds, so a formally empty shell has one too.", "Energies are from the Fermi level, and states are counted down to −12 eV, or −17 for Ce 5d. A shell may have gaps between its marks, so its centre is a mean and needn't be a level. Weight in a distant band can pull a mark far out, and the centre too.", "Densities of states are of both spins, and are converged to about 5%, except beside narrow peaks and in dips. Those at the Fermi level are averaged over about 0.1 eV, so beside a steep edge they take in its tail.", "The rest of the states lies in shells that aren't named, such as most elements' outer s, or in no orbital, as between the atoms. Most metals' empty p shells aren't projected on, so their neighbours' counts and shares take in part of that weight.", "The d shell of Ce is wide enough to take in part of the neighbours' states, so its weight in the filled states and at the Fermi level can be too high.", "These states are calculated without spin–orbit coupling, which would split Ce 4f and Pt 5d.", "The remaining notes are on the crystal's structure and ground state.", "r²SCAN leaves the 4f electron of trivalent Ce at the Fermi level, which can make an insulator a metal. A partly filled 4f shell has several states in r²SCAN, and a calculation can end in one that is up to 0.1 eV per atom above the lowest.", "r²SCAN can give a metal moments that are too large, or that the real one lacks, and can choose the wrong order."], "caution": "The crystal's structure or ground state is in some doubt; see the notes after the results.", "structure": {"cell": {"a": 3.871, "b": 12.454, "c": 4.165}, "sites": [["Ce", "4c", 0, 0.1478, 0.25], ["Pt", "4c", 0, 0.4293, 0.25], ["H", "4c", 0, 0.7564, 0.25]], "relaxed_in": "r²SCAN", "starting_structure": "a calculated one from the Alexandria database"}, "values": {"filled_shells": {"Ce 5d": {"electrons_per_atom": 2.1, "centre_eV": -3.34, "lower_mark_eV": -5.2, "upper_mark_eV": -0.8}, "Ce 4f": {"electrons_per_atom": 1.1, "centre_eV": -0.63, "lower_mark_eV": -3.0, "upper_mark_eV": -0.1}, "Pt 5d": {"electrons_per_atom": 9.0, "centre_eV": -3.14, "lower_mark_eV": -4.6, "upper_mark_eV": -1.7}, "H 1s": {"electrons_per_atom": 1.1, "centre_eV": -4.29, "lower_mark_eV": -5.5, "upper_mark_eV": -2.1}}, "states_at_the_fermi_level_per_eV_per_atom": 0.73, "mean_states_per_eV_per_atom_in_ranges_from_the_fermi_level": {"−1.5 to 0 eV": 0.45, "−0.3 to 0 eV": 0.92, "0 to 0.3 eV": 0.6, "0 to 1.5 eV": 2.43}, "shares_at_the_fermi_level_percent": {"Ce 4f": 70, "Ce 5d": 15, "Pt 5d": 7, "H 1s": 1, "the rest": 7}, "states_at_the_fermi_level_per_eV_per_atom_of_its_element": {"Ce 5d": 0.34, "Ce 4f": 1.52, "Pt 5d": 0.14, "H 1s": 0.02}}, "ground_state": {"method": "r²SCAN", "program": "our DFT code", "energy_above_hull_meV_per_atom": 41, "magnetic_order": "ferromagnetic", "kind_of_order_is_decided_in_this_method": false}, "notes_on_the_results": {"notes": ["Within 1.5 eV of the Fermi level the density of states, per eV and atom and averaged over about 0.1 eV, is highest (5.97) at +1.40 eV. Within 1.5 eV of the Fermi level it is lowest (0.18) at −0.60 eV.", "The remaining notes are on the crystal's structure and ground state.", "The magnetic order is undecided, since the lowest states are too close to rank with confidence.", "A distortion to a lower symmetry strains the crystal by up to 0.6% and shifts atoms by up to 0.02 Å, which is averaged out in the structure that is given."]}, "run_times": {"this_property": ["Our DFT code, r²SCAN single point with density of states (12 atoms, 294 k-points, 1,584-point k-mesh for the density of states, spin-polarised): 16 min on 32 vCPUs (Intel Xeon)."]}}